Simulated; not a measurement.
{"formula": "CrFe3", "space_group": "Pm-3n", "property": "plasma frequency and Fermi velocity", "method": {"name": "r²SCAN", "program": "The DFT code and BoltzTraP2 26.3.1", "known_error": "In our tests on 28 metals, its plasma frequencies missed the measured ones by 13% in the median and were mostly too high, most of all in the magnets Fe and FeSn, at 1.7 and 2.6 times the measured."}, "notes": ["BoltzTraP2 interpolated the bands from 91 irreducible k-points. The sums over the Fermi surface are at 300 K, without spin–orbit coupling. The plasma frequency is Drude's, unscreened. All electrons are taken to have one mean free path λ, which isn't calculated. Correlations that make electrons heavier are left out.", "These are the figures of the magnetic order that is given, and can change much with that order.", "The remaining notes are on the crystal's structure and ground state.", "r²SCAN puts the magnetic metals Cr, Fe and Co too low in energy beside many of their compounds, so one that has been made can seem unstable, most of all where that element is among its competing phases.", "r²SCAN can give a metal moments that are too large, or that the real one lacks, and can choose the wrong order."], "values": {"plasma_frequency_eV": 3.46, "rms_fermi_velocity_1e5_m_per_s": 3.29, "resistivity_times_mean_free_path_1e-16_ohm_m2": 15.0, "spin_polarisation_of_current_percent": 18}, "structure": {"cell": {"a": 4.599}, "sites": [["Cr", "2a", 0, 0, 0], ["Fe", "6c", 0.25, 0, 0.5]], "relaxed_in": "r²SCAN", "starting_structure": "a calculated one from the Alexandria database"}, "ground_state": {"method": "r²SCAN", "program": "dft", "energy_above_hull_meV_per_atom": 100, "magnetic_order": "ferrimagnetic"}, "notes_on_the_results": {"notes": ["The mean plasma frequency is 2.66 eV for the majority spin and 2.22 eV for the minority spin, which add in squares. In these sums the two spins have 0.17 and 0.35 states per eV and atom, with root-mean-square velocities of 4.45 and 2.56 × 10⁵ m/s. With one relaxation time, the current's spin polarisation is 18%, in favour of the majority spin."]}, "run_times": {"this_property": ["r²SCAN single point with band energies (8 atoms, 11×11×11 k-mesh, bands at 40 k-points, spin-polarised): 20 s on 4 vCPUs (AMD EPYC).", "r²SCAN single point with band energies, 2 runs (8 atoms, 11×11×11 k-mesh, spin-polarised): 11 s (bands at 91 k-points) and 17 s (bands at 320 k-points) on 16 vCPUs (AMD EPYC).", "BoltzTraP2, band interpolation and Boltzmann transport, 2 runs (8 atoms, 12 bands): 7 s (40 irreducible k-points) and 7 s (91 irreducible k-points) on 4 vCPUs (AMD EPYC).", "Together these used 9.7 vCPU-minutes."]}}